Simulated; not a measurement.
{"formula": "CrWO4", "space_group": "Cmmm", "property": "electric field gradients and quadrupole couplings", "method": {"name": "r²SCAN+U (U = 1 eV on Cr and 3 eV on W)", "program": "dft", "known_error": "In our tests on 74 crystals, none a known magnet or with a U, 83 quadrupole couplings lay typically 10% from the measured ones, but small ones can be far off, and in four salts with nearly degenerate d orbitals Fe's Mössbauer splittings were mostly 1.6 to 3 times too large."}, "notes": ["The gradients are for atoms at rest. Vzz is the tensor's principal value of largest size. A coupling is the size of eQVzz/h, for the isotope's tabulated quadrupole moment Q (Stone, IAEA, INDC(NDS)-0833, 2021). A site's number counts its element's sites in the structure's order.", "Spin–orbit coupling is left out, which can move the gradients at and beside W. In our tests it moved some heavy elements' by next to nothing, and Bi's in Bi₂Se₃ by over half.", "We haven't compared a gradient at W with measurement, so the known error doesn't cover it.", "The remaining notes are on the crystal's structure and ground state.", "The gap in r²SCAN+U may be too narrow, but a U on Mo or W can also open a gap in a crystal that is really a metal.", "The magnetic orders were compared without spin–orbit coupling, which is strong on W, and can change which is lowest.", "r²SCAN+U can choose the wrong magnetic order, or give one to a crystal that really has none."], "caution": "The crystal's structure or ground state is in some doubt; see the notes after the results.", "structure": {"cell": {"a": 6.372, "b": 6.498, "c": 3.097}, "sites": [["Cr", "2a", 0, 0, 0], ["W", "2c", 0.5, 0, 0.5], ["O", "4h", 0.2002, 0, 0.5], ["O", "4i", 0, 0.3037, 0]], "relaxed_in": "r²SCAN+U (U = 1 eV on Cr and 3 eV on W)", "starting_structure": "a calculated one from the Materials Project"}, "values": {"sites": {"Cr": {"Vzz_1e21_V_per_m2": -2.92, "asymmetry": 0.73, "isotope": "53Cr", "quadrupole_coupling_size_MHz": 10.6, "highest_NQR_line_MHz": 5.73}, "W": {"Vzz_1e21_V_per_m2": 8.64, "asymmetry": 0.79}, "O1": {"Vzz_1e21_V_per_m2": -4.29, "asymmetry": 0.2, "Vzz_axis": "along b", "isotope": "17O", "quadrupole_coupling_size_MHz": 2.65, "highest_NQR_line_MHz": 0.79}, "O2": {"Vzz_1e21_V_per_m2": -3.83, "asymmetry": 0.47, "Vzz_axis": "along a", "isotope": "17O", "quadrupole_coupling_size_MHz": 2.37, "highest_NQR_line_MHz": 0.684}}}, "ground_state": {"method": "r²SCAN+U", "program": "dft", "energy_above_hull_meV_per_atom": 12, "magnetic_order": "ferrimagnetic"}, "notes_on_the_results": {"notes": ["By Löwdin's projections, O1's p orbital along the axis of Vzz holds 1.73 electrons, and the two across it 1.64 each on average; O2's p orbital along the axis of Vzz holds 1.72 electrons, and the two across it 1.64 each on average. These counts move charge from anions to cations, so they compare only between sites with like neighbours, and to about 0.03 electron. In our tests an imbalance of under 0.2 electron followed the gradient poorly.", "The gradients are those of the magnetic state, whose order, uneven filling of the orbitals or slight distortion can give a site a gradient or an asymmetry that the structure's symmetry forbids. Where it makes a site's atoms differ, the largest is given. Vzz runs from −2.92 to −2.40 at Cr and from +6.74 to +8.64 at W. An NQR line leaves out the hyperfine field of that order, which would split it.", "The remaining notes are on the crystal's structure and ground state.", "The crystal's relaxation began in space group Fmmm with 24 atoms in the primitive cell, and ended within 0.03 Å of the higher symmetry of space group Cmmm.", "The crystal lies 12 meV per atom above another structure of this formula, one from the Materials Project in space group Cmmm too, with much the same sites.", "Against the structure on which the magnetic orders were first compared, the lowest one's relaxation shifts atoms by up to 0.10 Å.", "The electrons with a U may settle in several states, and this is the lowest that a search found in this cell.", "A U works against bonds between atoms of Mo or W, and favours moments in their place. In this crystal, atoms of Mo or W have moments, and their polyhedra share edges or faces. Not all such neighbours really bond. But if these do, their moments, their couplings and the gap may be false, and a form with shorter bonds may be more stable. An oxide may also seem much more stable than it is: of 36 with such moments, the U lowered the energy above the hull in 28, and by over 100 meV per atom in 11."]}, "run_times": {"this_property": ["r²SCAN+U single point with electric field gradients (24 atoms, 160 k-points, spin-polarised): 44 s on 16 vCPUs (AMD EPYC).", "r²SCAN+U single point (24 atoms, 160 k-points, spin-polarised): 40 s on 16 vCPUs (AMD EPYC).", "Together these used 22 vCPU-minutes."]}}